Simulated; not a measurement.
{"material": "Rh₃Te₂ on ZnO(10-10)", "family": "contacts to zinc oxide and gallium oxide", "design": {"semiconductor": "ZnO", "face": "(10-10)", "contact": "Rh3Te2"}, "name": "Rh₃Te₂ on ZnO(10-10)", "semiconductor": "ZnO", "semiconductor_face": "(10-10)", "contact": "Rh3Te2", "contact_structure": "relaxed from COD 2310516", "contact_space_group": "Cmcm", "spin": "none, so any magnetic order is left out", "terminating_element": null, "segregated_element": null, "method": "Periodic cells of alternating semiconductor and contact, each with two interfaces and its own orientation of the contact, which takes the strain. The learned potential PET-MAD chose each cell's endings and arrangement. Our DFT code then relaxed all but the semiconductor's middle in r²SCAN (PAW, 480 eV). A barrier joins r²SCAN's Fermi level to the bulk's HSE06 band edges through the electrostatic potential in that middle, with spin–orbit coupling in the valence edge. It and the interface energy are means of the cell's two interfaces. The interface energy is against the bulk semiconductor and the strained contact, whose strain energy is the learned potential's, at the chemical potentials given, which are in the middle of any range that is left free, and against the pure element for any added atoms. That with no reservoir has each cell at the potentials that favour it least, of those that the two crystals allow. A relaxation has settled once its forces are under 0.12 eV/Å and the next step promises under 0.03 eV, or once they are under 0.35 eV/Å and two steps have gained under 0.03 eV.", "check_against_measurements": {"summary": "This method failed its comparison with measurements on such contacts. Against published electron barriers of 28 contacts on ZnO and β-Ga₂O₃, it was 0.57 eV off (root mean square), and 0.28 eV too low on average. The difference between two contacts was 0.75 eV off, which is worse than the 0.25 eV of predicting none, as it makes barriers vary with the metal far more than measured ones do. Compounds and interface energies are unchecked. That comparison came before the search was made to favour stoichiometric faces, and a rerun of most of its cases was still worse than predicting none. The calculated gaps of ZnO and β-Ga₂O₃ are only 2.50 and 4.19 eV, against a measured 3.35 (as quoted in Allen's thesis, University of Canterbury, 2008) and 4.88 (as quoted by Mock et al., Physical Review B 96, 245205, 2017), so hole barriers are probably too low. So these values are this method's, and aren't known to be a real contact's.", "properties": {}}, "notes": ["every interface is clean and at 0 K; the search lets the outer 3 to 4 Å of each crystal mix, which for a reactive metal can take up most or all of the contact, as that may be only 11 Å thick", "the search is short and can miss the lowest arrangement, and the barriers have no image lowering or band bending", "the k-mesh is shifted to leave out the zone's centre, so states at a band's very edge aren't sampled; a negative barrier means that the Fermi level lies in the band, and its size is rough", "VASP supplied the band edges' small steps from the k-mesh to the true extrema, and the spin–orbit shift", "in choosing the cells, any more or less O than a stoichiometric face has was priced at whichever end of the semiconductor's range of chemical potentials favours it least"], "caution": "Some of these results are doubtful; see the notes after them.", "electron_barrier_eV": 0.34, "hole_barrier_eV": 2.16, "hse06_band_gap_eV": 2.5, "interface_energy_J_per_m2": 1.19, "interface_energy_with_no_reservoir_J_per_m2": 1.38, "values_are": "means over the cells", "cells_without_a_result": 0, "barrier_standard_error_eV": 0.19, "barrier_standard_error_is": "from the 0.27 eV by which such a contact's cells usually scatter", "chemical_potentials_against_the_elements_eV": {"Zn": -1.64, "O": -1.64, "Rh": -0.23, "Te": -0.35}, "cells": [{"contact_face": "(001)", "contact_strains_percent": [-0.7, -2.3], "area_angstrom2": 67.7, "formula": "O64Rh35Te27Zn64", "electron_barrier_eV": 0.29, "hole_barrier_eV": 2.21, "interface_energy_J_per_m2": 1.2, "k_mesh": [4, 4, 1], "largest_force_eV_per_angstrom": 0.075, "relaxation_settled": true, "thickest_mixed_layer_angstrom": 0.0, "contact_atoms": 62, "contact_atoms_over_3.6_angstrom_from_the_semiconductors": 54, "structure_from_the_learned_potential": {"lattice_angstrom": [[-6.478, 0.0, 0.0], [-3.239, -10.451, 0.0], [-1.063, 0.914, 40.829]], "species": ["Rh", "Rh", "Rh", "Te", "Te", "Te", "Rh", "Rh", "Rh", "Te", "Te", "Rh", "Te", "O", "O", "O", "O", "Zn", "Zn", "Zn", "Zn", "Zn", "O", "O", "Zn", "O", "Zn", "Zn", "O", "O", "O", "Zn", "O", "Zn", "Zn", "O", "Zn", "O", "O", "O", "O", "Zn", "Zn", "Zn", "Zn", "Zn", "O", "Zn", "O", "Zn", "O", "Zn", "O", "Zn", "O", "Zn", "O", "Zn", "O", "Zn", "O", "Zn", "O", "Zn", "O", "Zn", "O", "Zn", "O", "Zn", "O", "Zn", "O", "Zn", "O", "Zn", "O", "Zn", "O", "Zn", "O", "Zn", "O", "Zn", "O", "Zn", "O", "Zn", "O", "Zn", "O", "Zn", "O", "Zn", "O", "Zn", "O", "Zn", "O", "Zn", "O", "Zn", "O", "Zn", "O", "Zn", "O", "Zn", "O", "Zn", "Zn", "Zn", "Zn", "O", "O", "O", "O", "Zn", "O", "Zn", "Zn", "O", "Zn", "O", "O", "O", "Zn", "Zn", "O", "Zn", "O", "O", "Zn", "Zn", "Zn", "Zn", "Zn", "O", "O", "O", "O", "Te", "Rh", "Te", "Te", "Rh", "Rh", "Rh", "Te", "Te", "Te", "Rh", "Rh", "Rh", "Te", "Te", "Te", "Rh", "Rh", "Rh", "Rh", "Rh", "Rh", "Te", "Te", "Te", "Rh", "Rh", "Rh", "Rh", "Rh", "Rh", "Te", "Te", "Te", "Rh", "Rh", "Rh", "Te", "Te", "Te", "Rh", "Rh", "Rh", "Te", "Te", "Te", "Rh", "Rh", "Rh"], "cartesian_positions_angstrom": [[-5.601, -6.325, -15.04], [-4.471, -9.907, -15.011], [-6.68, -2.927, -14.949], [-3.124, -7.558, -14.52], [-5.278, -0.617, -14.422], [-4.236, -4.072, -14.371], [-1.777, -5.263, -14.082], [-7.178, -8.719, -14.064], [-2.798, -1.809, -13.98], [-5.517, -10.11, -12.671], [-6.577, -6.628, -12.681], [-5.257, -2.46, -12.549], [-1.22, -3.235, -12.48], [-4.867, -2.041, -10.435], [-8.082, -7.201, -10.177], [-4.855, -7.311, -10.148], [-1.614, -1.952, -10.114], [-1.617, -0.053, -10.082], [-8.114, -5.326, -10.106], [-4.843, -0.173, -10.04], [-4.886, -5.46, -9.979], [-3.257, -2.632, -9.408], [-3.274, -4.598, -9.371], [-3.202, -9.857, -9.336], [-3.2, -7.866, -9.367], [-6.478, -4.594, -9.337], [-6.457, -2.626, -9.365], [-6.5, -7.871, -9.323], [-6.51, -9.856, -9.288], [-3.269, -2.011, -7.51], [-6.453, -1.996, -7.489], [-3.238, -5.254, -7.434], [-3.23, -7.222, -7.461], [-6.474, -0.022, -7.411], [-6.49, -5.252, -7.413], [-6.479, -7.218, -7.437], [-3.242, -0.039, -7.387], [-4.859, -4.609, -6.542], [-1.63, -4.585, -6.545], [-4.855, -9.829, -6.533], [-8.1, -9.826, -6.52], [-1.625, -2.603, -6.57], [-4.85, -7.84, -6.536], [-8.099, -7.842, -6.52], [-4.857, -2.632, -6.524], [-1.62, -5.218, -4.657], [-8.097, -7.196, -4.663], [-4.858, -5.23, -4.652], [-4.857, -7.207, -4.67], [-8.098, -10.453, -4.642], [-4.857, -1.98, -4.674], [-4.857, -10.454, -4.647], [-1.62, -1.984, -4.695], [-3.239, -7.831, -3.74], [-3.239, -9.811, -3.74], [-6.478, -7.831, -3.74], [-6.478, -9.811, -3.74], [-6.478, -2.605, -3.74], [-6.478, -4.585, -3.74], [-3.239, -2.605, -3.74], [-3.239, -4.585, -3.74], [-6.478, -5.218, -1.87], [-6.478, -7.198, -1.87], [-3.239, -5.218, -1.87], [-3.239, -7.198, -1.87], [-6.478, -10.444, -1.87], [-3.239, -1.973, -1.87], [-3.239, -10.444, -1.87], [-6.478, -1.973, -1.87], [-8.097, -7.831, -0.935], [-8.097, -9.811, -0.935], [-4.858, -7.831, -0.935], [-4.858, -9.811, -0.935], [-4.858, -2.605, -0.935], [-4.858, -4.585, -0.935], [-1.619, -2.605, -0.935], [-1.619, -4.585, -0.935], [-4.858, -5.218, 0.935], [-4.858, -7.198, 0.935], [-1.619, -5.218, 0.935], [-8.097, -7.198, 0.935], [-4.858, -10.444, 0.935], [-1.619, -1.973, 0.935], [-8.097, -10.444, 0.935], [-4.858, -1.973, 0.935], [-6.478, -7.831, 1.87], [-6.478, -9.811, 1.87], [-3.239, -7.831, 1.87], [-3.239, -9.811, 1.87], [-3.239, -2.605, 1.87], [-3.239, -4.585, 1.87], [-6.478, -2.605, 1.87], [-6.478, -4.585, 1.87], [-3.239, -5.218, 3.74], [-3.239, -7.198, 3.74], [-6.478, -5.218, 3.74], [-6.478, -7.198, 3.74], [-3.239, -10.444, 3.74], [-6.478, -1.973, 3.74], [-6.478, -10.444, 3.74], [-3.239, -1.973, 3.74], [-4.857, -7.841, 4.653], [-4.857, -9.818, 4.668], [-8.098, -7.829, 4.658], [-8.098, -9.807, 4.662], [-1.618, -2.614, 4.648], [-1.62, -4.595, 4.694], [-4.859, -2.612, 4.644], [-4.858, -4.591, 4.672], [-4.856, -5.239, 6.524], [-4.859, 0.001, 6.521], [-1.61, 0.003, 6.535], [-8.101, -5.212, 6.569], [-4.857, -1.983, 6.521], [-1.613, -1.985, 6.532], [-8.104, -7.193, 6.545], [-4.854, -7.216, 6.542], [-3.238, -2.645, 7.389], [-6.478, -9.824, 7.436], [-6.485, -7.858, 7.414], [-6.471, -2.627, 7.413], [-3.23, -9.827, 7.46], [-3.235, -7.859, 7.436], [-6.452, -4.602, 7.487], [-3.267, -4.618, 7.509], [-3.264, -2.007, 9.287], [-3.259, -0.022, 9.323], [-6.456, -5.226, 9.364], [-6.436, -2.007, 9.335], [-6.438, -0.017, 9.365], [-6.471, -7.194, 9.335], [-3.268, -7.2, 9.372], [-3.254, -5.232, 9.407], [-4.88, -8.06, 9.982], [-4.837, -2.769, 10.042], [-8.105, -7.931, 10.1], [-1.611, -2.65, 10.093], [-1.612, -4.55, 10.114], [-4.852, -9.911, 10.148], [-8.08, -9.804, 10.176], [-4.864, -4.638, 10.43], [-7.684, -5.808, 12.483], [-5.244, -5.033, 12.544], [-6.562, -9.202, 12.685], [-2.259, -2.235, 12.675], [-2.785, -4.381, 13.982], [-3.924, -0.846, 14.064], [-8.239, -7.836, 14.085], [-4.221, -6.648, 14.364], [-5.261, -3.192, 14.416], [-9.586, -10.129, 14.505], [-6.666, -5.496, 14.952], [-1.216, -2.027, 15.018], [-5.586, -8.896, 15.044], [-2.898, -0.582, 16.484], [-7.253, -7.542, 16.506], [-1.839, -4.095, 16.461], [-5.392, -1.286, 16.466], [-3.251, -8.292, 16.492], [-4.324, -4.814, 16.395], [-1.233, -1.996, 17.967], [-5.564, -8.953, 17.992], [-6.648, -5.459, 17.966], [-5.255, -3.17, 18.395], [-9.588, -10.143, 18.446], [-4.201, -6.646, 18.42], [-3.894, -0.87, 18.919], [-8.224, -7.84, 18.936], [-2.823, -4.351, 18.895], [-6.226, -1.56, 20.413], [-4.071, -8.521, 20.421], [-5.158, -5.014, 20.401], [-2.233, -2.269, 20.409], [-6.553, -9.244, 20.428], [-7.638, -5.748, 20.406], [-3.897, -0.876, 21.93], [-8.217, -7.836, 21.916], [-2.826, -4.35, 21.895], [-5.277, -3.16, 22.41], [-9.572, -10.144, 22.416], [-4.194, -6.651, 22.375], [-1.25, -1.974, 22.861], [-5.553, -8.962, 22.869], [-6.646, -5.464, 22.84], [-2.917, -0.61, 24.366], [-7.218, -7.548, 24.343], [-1.856, -4.055, 24.324], [-5.404, -1.324, 24.432], [-3.235, -8.256, 24.358], [-4.332, -4.803, 24.338]]}, "structure_relaxed_in_r2scan": {"lattice_angstrom": [[-6.478, 0.0, 0.0], [-3.239, -10.451, 0.0], [-1.071, 0.984, 40.807]], "species": ["Rh", "Rh", "Rh", "Te", "Te", "Te", "Rh", "Rh", "Rh", "Te", "Te", "Rh", "Te", "O", "O", "O", "O", "Zn", "Zn", "Zn", "Zn", "Zn", "O", "O", "Zn", "O", "Zn", "Zn", "O", "O", "O", "Zn", "O", "Zn", "Zn", "O", "Zn", "O", "O", "O", "O", "Zn", "Zn", "Zn", "Zn", "Zn", "O", "Zn", "O", "Zn", "O", "Zn", "O", "Zn", "O", "Zn", "O", "Zn", "O", "Zn", "O", "Zn", "O", "Zn", "O", "Zn", "O", "Zn", "O", "Zn", "O", "Zn", "O", "Zn", "O", "Zn", "O", "Zn", "O", "Zn", "O", "Zn", "O", "Zn", "O", "Zn", "O", "Zn", "O", "Zn", "O", "Zn", "O", "Zn", "O", "Zn", "O", "Zn", "O", "Zn", "O", "Zn", "O", "Zn", "O", "Zn", "O", "Zn", "O", "Zn", "Zn", "Zn", "Zn", "O", "O", "O", "O", "Zn", "O", "Zn", "Zn", "O", "Zn", "O", "O", "O", "Zn", "Zn", "O", "Zn", "O", "O", "Zn", "Zn", "Zn", "Zn", "Zn", "O", "O", "O", "O", "Te", "Rh", "Te", "Te", "Rh", "Rh", "Rh", "Te", "Te", "Te", "Rh", "Rh", "Rh", "Te", "Te", "Te", "Rh", "Rh", "Rh", "Rh", "Rh", "Rh", "Te", "Te", "Te", "Rh", "Rh", "Rh", "Rh", "Rh", "Rh", "Te", "Te", "Te", "Rh", "Rh", "Rh", "Te", "Te", "Te", "Rh", "Rh", "Rh", "Te", "Te", "Te", "Rh", "Rh", "Rh"], "cartesian_positions_angstrom": [[-5.608, -6.432, -15.059], [-4.47, -10.009, -15.03], [-6.642, -3.014, -14.984], [-3.124, -7.624, -14.459], [-5.262, -0.725, -14.458], [-4.233, -4.181, -14.359], [-1.758, -5.316, -14.122], [-7.187, -8.823, -14.068], [-2.787, -1.936, -13.985], [-5.548, -10.231, -12.702], [-6.607, -6.718, -12.727], [-5.274, -2.556, -12.567], [-1.234, -3.365, -12.464], [-4.88, -1.994, -10.419], [-8.083, -7.107, -10.175], [-4.845, -7.25, -10.173], [-1.608, -1.882, -10.052], [-1.618, 0.008, -10.114], [-8.105, -5.222, -10.162], [-4.84, -0.134, -10.046], [-4.878, -5.393, -10.034], [-3.26, -2.584, -9.424], [-3.276, -4.554, -9.362], [-3.198, -9.802, -9.342], [-3.194, -7.809, -9.395], [-6.461, -4.555, -9.32], [-6.457, -2.585, -9.356], [-6.497, -7.805, -9.358], [-6.515, -9.792, -9.294], [-3.273, -1.978, -7.491], [-6.451, -1.964, -7.456], [-3.237, -5.228, -7.458], [-3.232, -7.195, -7.454], [-6.474, 0.007, -7.436], [-6.487, -5.229, -7.432], [-6.476, -7.193, -7.434], [-3.242, -0.007, -7.416], [-4.855, -4.593, -6.532], [-1.629, -4.566, -6.544], [-4.856, -9.812, -6.534], [-8.1, -9.804, -6.52], [-1.629, -2.581, -6.58], [-4.85, -7.821, -6.547], [-8.098, -7.82, -6.535], [-4.854, -2.616, -6.524], [-1.621, -5.213, -4.673], [-8.097, -7.191, -4.657], [-4.857, -5.229, -4.663], [-4.857, -7.204, -4.662], [-8.098, -10.447, -4.659], [-4.857, -1.973, -4.658], [-4.857, -10.45, -4.663], [-1.621, -1.978, -4.685], [-3.239, -7.831, -3.74], [-3.239, -9.811, -3.74], [-6.478, -7.831, -3.74], [-6.478, -9.811, -3.74], [-6.478, -2.605, -3.74], [-6.478, -4.585, -3.74], [-3.239, -2.605, -3.74], [-3.239, -4.585, -3.74], [-6.478, -5.218, -1.87], [-6.478, -7.198, -1.87], [-3.239, -5.218, -1.87], [-3.239, -7.198, -1.87], [-6.478, -10.444, -1.87], [-3.239, -1.973, -1.87], [-3.239, -10.444, -1.87], [-6.478, -1.973, -1.87], [-8.097, -7.831, -0.935], [-8.097, -9.811, -0.935], [-4.858, -7.831, -0.935], [-4.858, -9.811, -0.935], [-4.858, -2.605, -0.935], [-4.858, -4.585, -0.935], [-1.619, -2.605, -0.935], [-1.619, -4.585, -0.935], [-4.858, -5.218, 0.935], [-4.858, -7.198, 0.935], [-1.619, -5.218, 0.935], [-8.097, -7.198, 0.935], [-4.858, -10.444, 0.935], [-1.619, -1.973, 0.935], [-8.097, -10.444, 0.935], [-4.858, -1.973, 0.935], [-6.478, -7.831, 1.87], [-6.478, -9.811, 1.87], [-3.239, -7.831, 1.87], [-3.239, -9.811, 1.87], [-3.239, -2.605, 1.87], [-3.239, -4.585, 1.87], [-6.478, -2.605, 1.87], [-6.478, -4.585, 1.87], [-3.239, -5.218, 3.74], [-3.239, -7.198, 3.74], [-6.478, -5.218, 3.74], [-6.478, -7.198, 3.74], [-3.239, -10.444, 3.74], [-6.478, -1.973, 3.74], [-6.478, -10.444, 3.74], [-3.239, -1.973, 3.74], [-4.857, -7.839, 4.664], [-4.857, -9.814, 4.661], [-8.098, -7.823, 4.674], [-8.097, -9.801, 4.656], [-1.618, -2.608, 4.663], [-1.621, -4.588, 4.683], [-4.859, -2.606, 4.66], [-4.857, -4.582, 4.657], [-4.854, -5.22, 6.524], [-4.859, 0.027, 6.536], [-1.612, 0.026, 6.548], [-8.106, -5.186, 6.578], [-4.862, -1.957, 6.519], [-1.617, -1.964, 6.532], [-8.106, -7.17, 6.544], [-4.854, -7.197, 6.532], [-3.241, -2.609, 7.416], [-6.477, -9.793, 7.433], [-6.486, -7.83, 7.433], [-6.475, -2.594, 7.436], [-3.233, -9.795, 7.452], [-3.237, -7.829, 7.46], [-6.45, -4.565, 7.453], [-3.272, -4.58, 7.489], [-3.276, -1.937, 9.29], [-3.259, 0.05, 9.359], [-6.456, -5.178, 9.354], [-6.438, -1.946, 9.339], [-6.434, 0.046, 9.394], [-6.46, -7.148, 9.319], [-3.275, -7.149, 9.365], [-3.257, -5.178, 9.423], [-4.879, -7.989, 10.038], [-4.841, -2.725, 10.044], [-8.102, -7.819, 10.157], [-1.619, -2.58, 10.121], [-1.607, -4.47, 10.05], [-4.846, -9.846, 10.172], [-8.084, -9.703, 10.173], [-4.877, -4.585, 10.413], [-7.698, -5.904, 12.46], [-5.27, -5.085, 12.572], [-6.607, -9.249, 12.73], [-2.306, -2.317, 12.707], [-2.768, -4.48, 13.991], [-3.947, -0.902, 14.075], [-8.222, -7.838, 14.134], [-4.225, -6.716, 14.346], [-5.247, -3.26, 14.478], [-9.59, -10.136, 14.507], [-6.62, -5.543, 14.991], [-1.227, -2.072, 15.033], [-5.603, -8.958, 15.062], [-2.877, -0.62, 16.483], [-7.212, -7.583, 16.54], [-1.816, -4.14, 16.454], [-5.386, -1.32, 16.448], [-3.25, -8.287, 16.484], [-4.284, -4.919, 16.392], [-1.227, -2.026, 17.951], [-5.547, -8.999, 18.005], [-6.642, -5.471, 17.961], [-5.252, -3.192, 18.368], [-9.582, -10.187, 18.447], [-4.202, -6.694, 18.468], [-3.905, -0.888, 18.903], [-8.24, -7.873, 18.936], [-2.845, -4.359, 18.882], [-6.249, -1.655, 20.385], [-4.092, -8.605, 20.436], [-5.204, -5.011, 20.395], [-2.281, -2.295, 20.407], [-6.598, -9.28, 20.434], [-7.683, -5.772, 20.384], [-3.929, -0.884, 21.931], [-8.227, -7.847, 21.907], [-2.84, -4.37, 21.888], [-5.27, -3.203, 22.414], [-9.573, -10.162, 22.435], [-4.196, -6.676, 22.34], [-1.247, -1.978, 22.848], [-5.542, -8.98, 22.868], [-6.626, -5.512, 22.809], [-2.897, -0.638, 24.355], [-7.196, -7.571, 24.333], [-1.817, -4.086, 24.281], [-5.382, -1.368, 24.426], [-3.236, -8.25, 24.361], [-4.307, -4.864, 24.33]]}}, {"contact_face": "(001)", "contact_strains_percent": [3.3, -6.1], "area_angstrom2": 67.7, "formula": "O64Rh35Te29Zn64", "electron_barrier_eV": 0.38, "hole_barrier_eV": 2.12, "interface_energy_J_per_m2": 1.19, "k_mesh": [4, 4, 1], "largest_force_eV_per_angstrom": 0.072, "relaxation_settled": true, "thickest_mixed_layer_angstrom": 0.0, "contact_atoms": 64, "contact_atoms_over_3.6_angstrom_from_the_semiconductors": 55, "structure_from_the_learned_potential": {"lattice_angstrom": [[6.478, 5.226, 0.0], [-6.478, 5.226, 0.0], [-5.226, -0.656, 41.778]], "species": ["Rh", "Rh", "Rh", "Te", "Te", "Te", "Rh", "Rh", "Te", "Te", "Te", "O", "Zn", "O", "O", "Zn", "Zn", "O", "Zn", "Zn", "O", "O", "Zn", "Zn", "O", "Zn", "O", "O", "Zn", "O", "Zn", "O", "Zn", "O", "Zn", "O", "O", "O", "O", "Zn", "Zn", "Zn", "Zn", "Zn", "O", "Zn", "O", "Zn", "O", "Zn", "O", "Zn", "O", "Zn", "O", "Zn", "O", "Zn", "O", "Zn", "O", "Zn", "O", "Zn", "O", "Zn", "O", "Zn", "O", "Zn", "O", "Zn", "O", "Zn", "O", "Zn", "O", "Zn", "O", "Zn", "O", "Zn", "O", "Zn", "O", "Zn", "O", "Zn", "O", "Zn", "O", "Zn", "O", "Zn", "O", "Zn", "O", "Zn", "O", "Zn", "O", "Zn", "O", "Zn", "O", "Zn", "O", "Zn", "Zn", "Zn", "Zn", "O", "O", "O", "O", "Zn", "O", "Zn", "O", "Zn", "O", "Zn", "O", "O", "Zn", "O", "O", "Zn", "Zn", "O", "Zn", "Zn", "Zn", "O", "O", "O", "Zn", "Zn", "O", "Te", "Te", "Te", "Te", "Te", "Rh", "Rh", "Rh", "Te", "Rh", "Rh", "Te", "Rh", "Te", "Rh", "Rh", "Rh", "Te", "Te", "Te", "Rh", "Rh", "Rh", "Rh", "Rh", "Rh", "Te", "Te", "Te", "Rh", "Rh", "Rh", "Te", "Te", "Te", "Rh", "Rh", "Rh", "Rh", "Rh", "Rh", "Te", "Te", "Te", "Rh", "Rh", "Rh", "Te", "Te", "Te", "Rh", "Rh", "Rh"], "cartesian_positions_angstrom": [[1.152, 1.62, -14.346], [1.358, 4.936, -14.276], [1.354, 8.288, -14.266], [-2.538, 3.248, -14.278], [-2.682, 6.774, -14.246], [3.946, 4.951, -14.204], [-1.184, 5.147, -12.932], [-1.13, 8.368, -12.724], [-5.686, 4.954, -12.616], [0.513, 3.257, -12.507], [0.849, 6.64, -12.34], [-1.614, 8.48, -10.482], [-1.638, 5.093, -10.351], [1.601, 3.336, -10.212], [-1.606, 3.193, -10.167], [-4.826, 5.067, -10.088], [4.9, 5.101, -10.012], [1.59, 8.396, -10.053], [1.576, 5.244, -9.972], [-3.218, 7.832, -9.494], [-3.211, 5.865, -9.403], [3.278, 5.832, -9.319], [-0.089, 7.82, -9.338], [3.271, 7.835, -9.339], [0.028, 0.631, -9.296], [-0.007, 2.619, -9.302], [-0.116, 5.85, -9.274], [3.258, 3.225, -7.569], [-3.216, 5.216, -7.491], [-0.046, 8.475, -7.463], [3.24, 5.197, -7.406], [-3.235, 3.247, -7.434], [-0.038, 5.201, -7.402], [0.021, 3.234, -7.42], [0.015, 10.444, -7.393], [1.611, 5.858, -6.546], [-4.826, 5.857, -6.545], [4.856, 5.856, -6.524], [-1.645, 5.863, -6.516], [1.603, 7.852, -6.558], [1.664, 2.613, -6.551], [-1.65, 7.837, -6.532], [-1.621, 2.618, -6.522], [1.618, 5.231, -4.661], [1.628, 3.25, -4.684], [-1.624, 5.225, -4.648], [-1.617, 3.25, -4.657], [4.859, 5.227, -4.646], [-1.624, 8.476, -4.674], [-4.852, 5.227, -4.664], [1.614, 8.472, -4.679], [0.0, 2.62, -3.74], [0.0, 0.64, -3.74], [-3.239, 2.62, -3.74], [3.239, 5.866, -3.74], [3.239, 2.62, -3.74], [-3.239, 5.866, -3.74], [0.0, 7.846, -3.74], [0.0, 5.866, -3.74], [3.239, 5.233, -1.87], [3.239, 3.253, -1.87], [0.0, 5.233, -1.87], [0.0, 3.253, -1.87], [0.0, 0.008, -1.87], [0.0, 8.479, -1.87], [-3.239, 5.233, -1.87], [-3.239, 3.253, -1.87], [1.619, 2.62, -0.935], [-4.858, 5.866, -0.935], [-1.619, 2.62, -0.935], [4.858, 5.866, -0.935], [-1.619, 7.846, -0.935], [-1.619, 5.866, -0.935], [1.619, 7.846, -0.935], [1.619, 5.866, -0.935], [4.858, 5.233, 0.935], [-1.619, 8.479, 0.935], [1.619, 5.233, 0.935], [1.619, 3.253, 0.935], [-4.858, 5.233, 0.935], [1.619, 8.479, 0.935], [-1.619, 5.233, 0.935], [-1.619, 3.253, 0.935], [3.239, 2.62, 1.87], [-3.239, 5.866, 1.87], [0.0, 2.62, 1.87], [0.0, 0.64, 1.87], [0.0, 7.846, 1.87], [0.0, 5.866, 1.87], [-3.239, 2.62, 1.87], [3.239, 5.866, 1.87], [0.0, 0.008, 3.74], [0.0, 8.479, 3.74], [3.239, 5.233, 3.74], [3.239, 3.253, 3.74], [-3.239, 5.233, 3.74], [-3.239, 3.253, 3.74], [0.0, 5.233, 3.74], [0.0, 3.253, 3.74], [-1.618, 7.845, 4.653], [-1.622, 5.867, 4.666], [1.621, 2.615, 4.657], [-4.855, 5.861, 4.679], [1.621, 7.849, 4.674], [1.618, 5.867, 4.672], [-1.624, 2.612, 4.648], [4.858, 5.863, 4.671], [-1.63, 5.231, 6.526], [1.622, 5.238, 6.54], [-4.84, 5.232, 6.55], [4.85, 5.245, 6.548], [-1.615, 8.488, 6.521], [-1.637, 3.252, 6.519], [1.625, 3.249, 6.531], [1.636, 8.474, 6.556], [-0.02, 2.582, 7.386], [-0.018, 5.888, 7.443], [-3.219, 7.846, 7.426], [0.01, 0.616, 7.463], [-0.009, 7.867, 7.442], [3.231, 5.853, 7.483], [3.257, 7.821, 7.472], [-3.22, 5.867, 7.499], [-0.006, 3.285, 9.241], [0.059, 5.255, 9.288], [3.256, 3.249, 9.326], [-0.029, 8.453, 9.354], [-0.005, 10.46, 9.388], [-3.289, 5.226, 9.378], [-3.228, 3.263, 9.367], [3.246, 5.258, 9.42], [1.596, 2.482, 9.896], [1.619, 7.721, 10.045], [4.871, 5.949, 10.18], [1.604, 5.861, 10.23], [-4.867, 5.878, 10.234], [-1.585, 2.608, 10.298], [-1.658, 7.862, 10.328], [-1.639, 5.853, 10.362], [-1.049, 4.577, 12.044], [-1.274, 9.406, 12.437], [2.213, 7.775, 13.521], [-4.418, 6.091, 13.587], [1.769, 4.282, 13.83], [-2.499, 4.41, 14.134], [3.895, 5.754, 14.17], [-2.584, 8.005, 14.265], [-1.169, 2.495, 15.462], [1.462, 6.243, 15.542], [-4.932, 4.287, 15.568], [-1.138, 6.146, 15.562], [1.439, 2.403, 15.629], [-1.041, 9.532, 15.721], [-2.415, 7.8, 17.193], [-2.376, 4.279, 17.1], [4.065, 6.078, 17.132], [-4.411, 6.02, 17.622], [2.043, 7.806, 17.605], [1.964, 4.325, 17.5], [-0.072, 2.548, 18.038], [-0.038, 9.544, 18.114], [-0.073, 6.066, 18.036], [2.49, 2.63, 19.571], [-3.953, 4.281, 19.586], [2.488, 6.015, 19.565], [-1.345, 7.792, 19.594], [-1.328, 4.301, 19.541], [5.118, 6.063, 19.569], [-0.057, 2.575, 21.077], [-0.072, 9.552, 21.086], [-0.067, 6.036, 21.081], [-4.459, 6.066, 21.502], [1.993, 7.784, 21.558], [2.016, 4.308, 21.559], [-2.393, 7.776, 22.03], [-2.389, 4.306, 22.018], [4.07, 6.083, 22.009], [1.521, 2.55, 23.534], [-4.961, 4.375, 23.486], [1.495, 6.005, 23.536], [-1.096, 2.571, 23.536], [-1.132, 9.558, 23.517], [-1.121, 6.036, 23.544], [-2.362, 7.815, 25.053], [-2.364, 4.277, 25.065], [4.057, 6.082, 25.018], [-4.453, 6.025, 25.495], [1.954, 7.839, 25.415], [2.025, 4.285, 25.529], [-0.076, 2.546, 26.018], [-0.094, 9.617, 25.915], [-0.068, 6.036, 26.027]]}, "structure_relaxed_in_r2scan": {"lattice_angstrom": [[6.478, 5.226, 0.0], [-6.478, 5.226, 0.0], [-5.135, -0.634, 41.778]], "species": ["Rh", "Rh", "Rh", "Te", "Te", "Te", "Rh", "Rh", "Te", "Te", "Te", "O", "Zn", "O", "O", "Zn", "Zn", "O", "Zn", "Zn", "O", "O", "Zn", "Zn", "O", "Zn", "O", "O", "Zn", "O", "Zn", "O", "Zn", "O", "Zn", "O", "O", "O", "O", "Zn", "Zn", "Zn", "Zn", "Zn", "O", "Zn", "O", "Zn", "O", "Zn", "O", "Zn", "O", "Zn", "O", "Zn", "O", "Zn", "O", "Zn", "O", "Zn", "O", "Zn", "O", "Zn", "O", "Zn", "O", "Zn", "O", "Zn", "O", "Zn", "O", "Zn", "O", "Zn", "O", "Zn", "O", "Zn", "O", "Zn", "O", "Zn", "O", "Zn", "O", "Zn", "O", "Zn", "O", "Zn", "O", "Zn", "O", "Zn", "O", "Zn", "O", "Zn", "O", "Zn", "O", "Zn", "O", "Zn", "Zn", "Zn", "Zn", "O", "O", "O", "O", "Zn", "O", "Zn", "O", "Zn", "O", "Zn", "O", "O", "Zn", "O", "O", "Zn", "Zn", "O", "Zn", "Zn", "Zn", "O", "O", "O", "Zn", "Zn", "O", "Te", "Te", "Te", "Te", "Te", "Rh", "Rh", "Rh", "Te", "Rh", "Rh", "Te", "Rh", "Te", "Rh", "Rh", "Rh", "Te", "Te", "Te", "Rh", "Rh", "Rh", "Rh", "Rh", "Rh", "Te", "Te", "Te", "Rh", "Rh", "Rh", "Te", "Te", "Te", "Rh", "Rh", "Rh", "Rh", "Rh", "Rh", "Te", "Te", "Te", "Rh", "Rh", "Rh", "Te", "Te", "Te", "Rh", "Rh", "Rh"], "cartesian_positions_angstrom": [[1.083, 1.626, -14.402], [1.342, 4.8, -14.254], [1.32, 8.342, -14.306], [-2.566, 3.26, -14.278], [-2.78, 6.745, -14.178], [3.939, 4.88, -14.247], [-1.168, 5.142, -12.977], [-1.124, 8.329, -12.792], [-5.713, 4.974, -12.622], [0.412, 3.179, -12.489], [0.885, 6.618, -12.41], [-1.599, 8.487, -10.47], [-1.607, 5.114, -10.327], [1.622, 3.375, -10.195], [-1.595, 3.22, -10.165], [-4.818, 5.086, -10.095], [4.93, 5.112, -10.034], [1.608, 8.421, -10.038], [1.608, 5.276, -9.998], [-3.207, 7.851, -9.5], [-3.195, 5.88, -9.414], [3.31, 5.852, -9.324], [-0.074, 7.836, -9.346], [3.283, 7.852, -9.336], [0.04, 0.656, -9.291], [0.017, 2.645, -9.307], [-0.086, 5.866, -9.281], [3.266, 3.232, -7.556], [-3.21, 5.228, -7.502], [-0.039, 8.484, -7.457], [3.251, 5.202, -7.42], [-3.226, 3.261, -7.426], [-0.027, 5.211, -7.413], [0.022, 3.244, -7.416], [0.02, 10.454, -7.4], [1.623, 5.866, -6.551], [-4.819, 5.865, -6.546], [4.862, 5.863, -6.522], [-1.636, 5.867, -6.519], [1.609, 7.858, -6.562], [1.667, 2.62, -6.556], [-1.641, 7.84, -6.534], [-1.616, 2.622, -6.522], [1.618, 5.234, -4.669], [1.628, 3.253, -4.682], [-1.624, 5.227, -4.655], [-1.617, 3.253, -4.653], [4.859, 5.228, -4.651], [-1.624, 8.478, -4.669], [-4.852, 5.228, -4.67], [1.615, 8.474, -4.676], [0.0, 2.62, -3.74], [0.0, 0.64, -3.74], [-3.239, 2.62, -3.74], [3.239, 5.866, -3.74], [3.239, 2.62, -3.74], [-3.239, 5.866, -3.74], [0.0, 7.846, -3.74], [0.0, 5.866, -3.74], [3.239, 5.233, -1.87], [3.239, 3.253, -1.87], [0.0, 5.233, -1.87], [0.0, 3.253, -1.87], [0.0, 0.008, -1.87], [0.0, 8.479, -1.87], [-3.239, 5.233, -1.87], [-3.239, 3.253, -1.87], [1.619, 2.62, -0.935], [-4.858, 5.866, -0.935], [-1.619, 2.62, -0.935], [4.858, 5.866, -0.935], [-1.619, 7.846, -0.935], [-1.619, 5.866, -0.935], [1.619, 7.846, -0.935], [1.619, 5.866, -0.935], [4.858, 5.233, 0.935], [-1.619, 8.479, 0.935], [1.619, 5.233, 0.935], [1.619, 3.253, 0.935], [-4.858, 5.233, 0.935], [1.619, 8.479, 0.935], [-1.619, 5.233, 0.935], [-1.619, 3.253, 0.935], [3.239, 2.62, 1.87], [-3.239, 5.866, 1.87], [0.0, 2.62, 1.87], [0.0, 0.64, 1.87], [0.0, 7.846, 1.87], [0.0, 5.866, 1.87], [-3.239, 2.62, 1.87], [3.239, 5.866, 1.87], [0.0, 0.008, 3.74], [0.0, 8.479, 3.74], [3.239, 5.233, 3.74], [3.239, 3.253, 3.74], [-3.239, 5.233, 3.74], [-3.239, 3.253, 3.74], [0.0, 5.233, 3.74], [0.0, 3.253, 3.74], [-1.618, 7.844, 4.657], [-1.621, 5.866, 4.664], [1.621, 2.615, 4.663], [-4.855, 5.861, 4.676], [1.621, 7.847, 4.678], [1.618, 5.866, 4.672], [-1.623, 2.611, 4.653], [4.858, 5.861, 4.67], [-1.627, 5.224, 6.526], [1.625, 5.233, 6.543], [-4.838, 5.228, 6.549], [4.851, 5.242, 6.55], [-1.614, 8.484, 6.523], [-1.635, 3.247, 6.523], [1.627, 3.247, 6.536], [1.639, 8.471, 6.56], [-0.019, 2.577, 7.399], [-0.018, 5.885, 7.439], [-3.216, 7.848, 7.439], [0.012, 0.61, 7.456], [-0.008, 7.864, 7.449], [3.233, 5.846, 7.482], [3.26, 7.813, 7.483], [-3.216, 5.867, 7.49], [-0.002, 3.282, 9.248], [0.065, 5.248, 9.285], [3.27, 3.242, 9.34], [-0.028, 8.448, 9.357], [-0.004, 10.458, 9.387], [-3.294, 5.218, 9.366], [-3.223, 3.258, 9.374], [3.257, 5.252, 9.431], [1.601, 2.487, 9.916], [1.622, 7.716, 10.05], [4.878, 5.964, 10.17], [1.608, 5.858, 10.224], [-4.863, 5.876, 10.223], [-1.577, 2.619, 10.323], [-1.646, 7.843, 10.346], [-1.644, 5.84, 10.355], [-1.105, 4.628, 12.048], [-1.271, 9.432, 12.428], [2.202, 7.775, 13.552], [-4.491, 6.101, 13.627], [1.728, 4.264, 13.856], [-2.572, 4.456, 14.132], [3.855, 5.732, 14.196], [-2.583, 8.012, 14.25], [-1.23, 2.489, 15.453], [1.424, 6.237, 15.575], [-4.93, 4.31, 15.64], [-1.17, 6.159, 15.585], [1.384, 2.386, 15.645], [-1.041, 9.533, 15.71], [-2.4, 7.863, 17.214], [-2.409, 4.306, 17.105], [4.046, 6.001, 17.163], [-4.383, 6.051, 17.66], [2.068, 7.783, 17.619], [1.93, 4.326, 17.485], [-0.104, 2.541, 18.009], [0.026, 9.551, 18.116], [-0.07, 6.073, 18.015], [2.494, 2.706, 19.564], [-3.926, 4.25, 19.587], [2.486, 5.989, 19.576], [-1.291, 7.805, 19.595], [-1.288, 4.305, 19.526], [5.154, 6.053, 19.571], [-0.039, 2.599, 21.082], [-0.07, 9.543, 21.117], [-0.058, 6.019, 21.101], [-4.459, 6.075, 21.45], [1.985, 7.791, 21.582], [2.027, 4.303, 21.604], [-2.399, 7.764, 22.003], [-2.388, 4.302, 22.013], [4.068, 6.097, 22.0], [1.526, 2.479, 23.542], [-4.959, 4.46, 23.498], [1.485, 6.012, 23.542], [-1.115, 2.555, 23.538], [-1.16, 9.571, 23.525], [-1.161, 6.04, 23.55], [-2.338, 7.846, 25.066], [-2.338, 4.257, 25.084], [4.021, 6.06, 25.011], [-4.362, 6.019, 25.539], [1.939, 7.861, 25.377], [1.982, 4.265, 25.513], [-0.053, 2.41, 26.018], [-0.076, 9.716, 25.921], [-0.06, 6.06, 25.993]]}}], "notes_on_the_results": {"notes": ["at electron barriers under 0.37 eV the Fermi level is inside r²SCAN's own conduction band, whose electrons may hold the barrier up", "the search could add or remove atoms at the chemical potentials given, as if from a reservoir, and the interface energy includes what that gained; had the two crystals been their only source, with pure elements left over, the same cells would give 1.38 J/m², or less if those elements reacted in turn"]}, "run_times": ["structure search with the learned potential PET-MAD, 2 runs (190 to 192 atoms): 783 to 980 s each on 16 vCPUs (AMD EPYC).", "r²SCAN relaxation in our DFT code, 2 runs (190 to 192 atoms): 323 to 431 s each on 16 vCPUs (Intel Xeon).", "r²SCAN single point in our DFT code (190 atoms): 907 s on 60 vCPUs (Intel Xeon).", "r²SCAN single point in our DFT code (192 atoms): 224 s on 60 vCPUs (Intel Xeon)."]}